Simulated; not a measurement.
{"formula": "K2NdP2S7", "space_group": "P2_1/c", "property": "surface energy and band edges", "of": {"face": "(0 0 1)", "termination": "KS, with P at 0.74 Å beneath it as cut"}, "method": {"name": "r²SCAN+rVV10 on a slab, with HSE06 for the band edges that are marked so", "program": "our DFT code", "known_error": "In our tests on ten faces, ionisation energies were on average 0.4 eV off in HSE06 and 0.8 in r²SCAN, and up to 1.1 and 1.7 too low (MgO), and seven faces' affinities 0.3 and 0.4 eV off on average, and up to 0.9 and 1.2; the surface energy is untested."}, "notes": ["The band edges given are the crystal's own.", "Broken P–P bonds may be left dangling, and a face that rebonds can have a far lower energy and other band edges.", "The surface stress is rough: in our test on one face of a metal, it went from 0.8 to 1.9 N/m with the mesh and the thickness.", "The cut breaks 13.1 K–S (3.22 to 3.78 Å), 3.3 Nd–S (3.13 Å) and 1.6 P–P (2.20 Å) bonds per nm², for the two new faces together.", "The band edges leave out the 4f levels of Nd, which may really lie in the gap and set the ionisation energy or the affinity.", "The slab is bare and stoichiometric. A learned potential (PET-OMat) chose its cut and starting positions, from which r²SCAN+rVV10 relaxed it, with its middle held. A reconstruction may have been missed.", "The remaining notes are on the crystal's structure and ground state.", "Nd is calculated as trivalent, with its 4f electrons held in the core, so their moment and levels are left out. Its PAW file is pslibrary's, regenerated with an added f projector that was set by agreement with VASP.", "The gap in r²SCAN+rVV10 is usually too narrow, but the 4f levels that are left out, above all Pr's and Tb's, can really lie inside a wide gap, and make the real one narrower still."], "caution": "Some of these results are doubtful; see the notes after them.", "values": {"surface_energy_J_per_m2": 0.62, "ionisation_energy_eV": 5.69, "electron_affinity_eV": 3.1, "ionisation_energy_hse06_eV": 6.1, "electron_affinity_hse06_eV": 2.8, "work_function_eV": 4.32, "gap_at_face_eV": 0.0, "tensile_surface_stress_averaged_over_directions_N_per_m": 0.5, "outer_atoms_move_out_from_slab_middle_A": {"K": -0.4, "S": 0.05}}, "structure": {"cell": {"a": 8.94, "b": 6.816, "c": 20.722, "beta": 107.63}, "sites": [["K", "4e", 0.1599, 0.0277, 0.3092], ["K", "4e", 0.2497, 0.5068, 0.4918], ["Nd", "4e", 0.339, 0.0295, 0.6506], ["P", "4e", 0.0411, 0.0081, 0.455], ["P", "4e", 0.4283, 0.5137, 0.3315], ["S", "4e", 0.041, 0.2396, 0.5991], ["S", "4e", 0.0688, 0.7439, 0.0986], ["S", "4e", 0.2111, 0.0112, 0.7622], ["S", "4e", 0.2745, 0.0302, 0.4936], ["S", "4e", 0.4131, 0.072, 0.2204], ["S", "4e", 0.4345, 0.7446, 0.394], ["S", "4e", 0.4803, 0.2273, 0.8918]], "relaxed_in": "r²SCAN+rVV10", "starting_structure": "a measured one from the Crystallography Open Database", "slab": {"atoms": 96, "thickness_A": 39.5, "surface_cell": {"a": 6.82, "b": 8.94, "gamma": 90.0}}}, "ground_state": {"method": "r²SCAN+rVV10", "program": "our DFT code", "energy_above_hull_meV_per_atom": 0, "magnetic_order_without_4f_moments": "none"}, "notes_on_the_results": {"notes": ["The face has states of its own at the Fermi level. Moments or a larger reconstruction could open a gap and lower the energy.", "HSE06 was run on a mesh that is coarse for a slab with no gap, so its band edges are less sure.", "Another cut of this face gives 0.51 J/m².", "The remaining notes are on the crystal's structure and ground state.", "Learned potentials relaxed some other structures of this formula and put them higher, and DFT didn't calculate them, so one may still be lower."]}, "run_times": {"this_property": ["The learned potential PET-OMat, first guess at the structure, which DFT may not use (48 atoms): 11 s on 4 vCPUs (AMD EPYC).", "The learned potential PET-OMat, screening and relaxations of candidate slabs, 4 runs: from 2.1 min (at most 128 atoms, 1 face) to 14 min (at most 128 atoms, 12 faces) on 16 vCPUs, summing to 23 min.", "Our DFT code, r²SCAN+rVV10 relaxation in a fixed cell, 12 runs (cell with vacuum): from 45 s (48 atoms, 6 k-points, 8 steps) to 14 min (144 atoms, 12 k-points, 8 steps) on 16 vCPUs (Intel Xeon), summing to 40 min.", "Our DFT code, r²SCAN+rVV10 single point, 20 runs: from 11 s (48 atoms, 18 k-points) to 6.4 min (144 atoms, 16 k-points, cell with vacuum) on 16 vCPUs, summing to 23 min.", "Our DFT code, r²SCAN+rVV10 single point with band energies, 5 runs: from 8 s (48 atoms, 9 k-points, bands at 1 k-point) to 6.1 min (144 atoms, 3 k-points, bands at 10 k-points, cell with vacuum) on 16 vCPUs (Intel Xeon), summing to 13 min.", "Our DFT code, HSE06 single point with band energies (48 atoms, 4 k-points, bands at 2 k-points): 3.9 min on 32 vCPUs (Intel Xeon).", "Our DFT code, HSE06 single point, 3 runs (96 atoms, cell with vacuum): from 1.7 h (2 k-points) to 3.4 h (3 k-points) on 32 vCPUs (Intel Xeon), summing to 7.1 h.", "Our DFT code, HSE06 single point, 2 runs (48 atoms, cell with vacuum): 21 min (4 k-points) and 28 min (9 k-points) on 16 vCPUs (Intel Xeon).", "Together these used 268 vCPU-hours.", "These runs were for 5 cuts of its faces together."]}}